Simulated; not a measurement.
{"formula": "Cr2MoO6", "space_group": "P4_2/mnm", "property": "electric field gradients and quadrupole couplings", "method": {"name": "r²SCAN+U (U = 1 eV on Cr and 2.7 eV on Mo)", "program": "dft", "known_error": "In our tests on 74 crystals, none a known magnet or with a U, 83 quadrupole couplings lay typically 10% from the measured ones, but small ones can be far off, and in four salts with nearly degenerate d orbitals Fe's Mössbauer splittings were mostly 1.6 to 3 times too large."}, "notes": ["The gradients are for atoms at rest. Vzz is the tensor's principal value of largest size. A coupling is the size of eQVzz/h, for the isotope's tabulated quadrupole moment Q (Stone, IAEA, INDC(NDS)-0833, 2021). A site's number counts its element's sites in the structure's order.", "The gradients are those of the magnetic state, whose order, uneven filling of the orbitals or slight distortion can give a site a gradient or an asymmetry that the structure's symmetry forbids. Where it makes a site's atoms differ, the largest is given. An NQR line leaves out the hyperfine field of that order, which would split it.", "The remaining notes are on the crystal's structure and ground state.", "In our tests on oxides, the gap in r²SCAN with a U missed measured ones by 0.5 eV on average, and was about as often too wide as too narrow.", "r²SCAN+U can choose the wrong magnetic order, or give one to a crystal that really has none."], "caution": "Some of these results are doubtful; see the notes after them.", "structure": {"cell": {"a": 4.582, "c": 8.852}, "sites": [["Cr", "4e", 0, 0, 0.3351], ["Mo", "2a", 0, 0, 0], ["O", "4f", 0.3001, 0.3001, 0], ["O", "8j", 0.3045, 0.3045, 0.3397]], "relaxed_in": "r²SCAN+U (U = 1 eV on Cr and 2.7 eV on Mo)", "starting_structure": "a guess, made by putting other elements into another crystal's structure, and relaxing or resizing it with learned potentials"}, "values": {"sites": {"Cr": {"Vzz_1e21_V_per_m2": 0.33, "asymmetry": 0.42, "isotope": "53Cr", "quadrupole_coupling_size_MHz": 1.21, "highest_NQR_line_MHz": 0.621}, "Mo": {"Vzz_1e21_V_per_m2": 2.86, "asymmetry": 0.86, "isotope": "95Mo", "quadrupole_coupling_size_MHz": 1.52, "highest_NQR_line_MHz": 0.411}, "O1": {"Vzz_1e21_V_per_m2": -5.12, "asymmetry": 0.42, "Vzz_axis": "at right angles to c", "isotope": "17O", "quadrupole_coupling_size_MHz": 3.17, "highest_NQR_line_MHz": 0.921}, "O2": {"Vzz_1e21_V_per_m2": 3.8, "asymmetry": 0.97, "Vzz_axis": "at 70° to its shortest bond (to Mo)", "isotope": "17O", "quadrupole_coupling_size_MHz": 2.35, "highest_NQR_line_MHz": 0.625}}}, "ground_state": {"method": "r²SCAN+U", "program": "dft", "energy_above_hull_meV_per_atom": 12, "magnetic_order": "antiferromagnetic"}, "notes_on_the_results": {"notes": ["By Löwdin's projections, O1's p orbital along the axis of Vzz holds 1.73 electrons, and the two across it 1.62 each on average; O2's p orbital along the axis of Vzz holds 1.60 electrons, and the two across it 1.67 each on average. These counts move charge from anions to cations, so they compare only between sites with like neighbours, and to about 0.03 electron. In our tests an imbalance of under 0.2 electron followed the gradient poorly.", "Where the asymmetry is near 1, Vzz's sign and axis say little."]}, "run_times": {"this_property": ["r²SCAN+U single point with electric field gradients (18 atoms, 192 k-points, spin-polarised): 71 s on 4 vCPUs (AMD EPYC).", "r²SCAN+U single point (18 atoms, 192 k-points, spin-polarised): 78 s on 4 vCPUs (AMD EPYC).", "Together these used 9.9 vCPU-minutes."]}}